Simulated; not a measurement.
{"formula": "CsCl", "space_group": "Pm-3m", "property": "a first look at the phonon spectrum and its stability", "method": {"name": "harmonic phonons in a learned potential, starting from the crystal as relaxed in r²SCAN+rVV10", "program": "the learned potential PET-OMAD", "settings": {"potential": "PET-OMAD"}, "run_in": "PET-OMAD", "by_quantity": ["standard entropy: PET-OMAD, harmonic, on a structure that the potential relaxed and DFT didn't, at 298 K", "heat capacity: PET-OMAD, harmonic, at constant volume, on a structure that the potential relaxed and DFT didn't, at 298 K", "highest phonon at Γ without LO–TO splitting: PET-OMAD, harmonic, on a structure that the potential relaxed and DFT didn't"], "in_general": "The potential, and not DFT, relaxes the crystal. Force constants come from moving each atom in a supercell. A potential has no electric fields or spins, so the LO–TO splitting is missing. In PET-MAD, 14 of 217 non-magnetic crystals known at room temperature have imaginary modes, and nine in ten of the stable ones' entropies lie within 8% of measured ones (CRC Handbook; Robie and Hemingway, 1995). The potential gives the forces, and no DFT is run. Our own scripts relax the crystal, and find the force constants and frequencies at the calculated wavevectors. phonopy interpolates, and the scripts sum over its modes."}, "notes": ["Dispersion: every mode's frequency in cm⁻¹ along three lines from Γ, in the reciprocal axes of the conventional cell, up to the wave that doubles the primitive cell. A point with * is interpolated."], "structure": {"cell": {"a": 4.085}, "sites": [["Cs", "1a", 0, 0, 0], ["Cl", "1b", 0.5, 0.5, 0.5]], "relaxed_in": "r²SCAN+rVV10", "starting_structure": "a measured one from the Crystallography Open Database"}, "values": {"has_no_imaginary_phonon_by_a_learned_potential": true, "lowest_optical_phonon_at_Γ_(negative_if_imaginary)_by_a_learned_potential_in_cm⁻¹": 91, "highest_phonon_at_Γ_without_the_LO_shift_by_a_learned_potential_in_cm⁻¹": 91, "lowest_phonon_among_the_waves_that_double_the_cell_(negative_if_imaginary)_by_a_learned_potential_in_cm⁻¹": 33, "most_imaginary_phonon_(negative_or_0_if_there_is_none)_by_a_learned_potential_in_cm⁻¹": 0, "top_of_the_phonon_spectrum_by_a_learned_potential_in_cm⁻¹": 154, "mean_phonon_frequency_by_a_learned_potential_in_cm⁻¹": 79, "ratio_of_the_lowest_phonon_gap's_upper_edge_to_its_lower_(1_if_there_is_no_gap)_by_a_learned_potential": 1, "zero-point_energy_by_a_learned_potential_in_meV_per_atom": 14.7, "vibrational_entropy_at_298_K_by_a_learned_potential_in_J/(K·mol_of_atoms)": 51.5, "harmonic_heat_capacity_at_298_K_by_a_learned_potential_in_J/(K·mol_of_atoms)": 24.6}, "notes_on_the_results": {"notes": ["Harmonic phonons in the learned potential PET-OMAD, which learned PBEsol, from moving each atom in a supercell at least 22 Å across. The potential itself relaxed the crystal, to 33.53 Å³ per atom, and every value here is for that structure, which DFT didn't relax. The potential has no electric fields, so a polar insulator's LO–TO splitting is missing, and the top of its spectrum may be too low.", "Stability: no mode is imaginary at the wavevectors that were calculated, and the interpolation finds none between them, though it can miss a weak instability to a uniform strain.", "At Γ the optical modes are at 91 (×3) cm⁻¹. The whole spectrum's top is 154 cm⁻¹.", "On the zone's boundary, where a wave doubles the cell, the lowest mode at each point is 33 cm⁻¹ at M, 38 cm⁻¹ at X and 62 cm⁻¹ at R. The softest has 100% of its kinetic energy on Cs. Cs moves furthest.", "The spectrum has no gap wider than 6 cm⁻¹.", "The mean frequency is 79 cm⁻¹. By element it is 54 for Cs and 105 for Cl. At 298 K the root-mean-square displacement along one axis is 0.165 Å for Cs and 0.162 Å for Cl.", "The zero-point energy is 14.7 meV per atom, and the vibrational free energy, with it, is −81 meV per atom at 298 K, −272 at 600 K and −586 at 1000 K. At 298 K the entropy is 51.5 and the heat capacity at constant volume 24.6 J/(K·mol of atoms), which is 99% of 3R. These leave out anharmonicity, thermal expansion and any part of the electrons or spins.", "Along (ζ, 0, 0), ζ = 0: 0 (×3), 91 (×3); ζ = 1/8*: 14 (×2), 30, 92 (×2), 124; ζ = 1/4: 27 (×2), 56, 90 (×2), 153; ζ = 3/8*: 35 (×2), 75, 87 (×2), 150; ζ = 1/2: 38 (×2), 83, 88 (×2), 144.", "Along (ζ, ζ, 0), ζ = 0: as above; ζ = 1/8*: 19, 26, 38, 93, 95, 137; ζ = 1/4: 31, 45, 63, 87, 102, 134; ζ = 3/8*: 33, 57, 66, 81, 110, 118; ζ = 1/2: 33, 60 (×2), 79, 113 (×2).", "Along (ζ, ζ, ζ), ζ = 0: as above; ζ = 1/8: 29 (×2), 42, 94 (×2), 145; ζ = 1/4: 49 (×2), 61, 103 (×2), 120; ζ = 3/8: 59 (×2), 61, 112, 113 (×2); ζ = 1/2: 62 (×3), 117 (×3)."]}, "run_times": {"this_calculation": ["The learned potential PET-OMAD, relaxation, and finite-displacement phonons in a supercell (256 atoms, 12 displacements): 15 s on 4 vCPUs (AMD EPYC).", "phonopy, phonon spectrum and thermal properties from given force constants (2 atoms): 1 s on 4 vCPUs (AMD EPYC).", "phonopy, phonon dispersion from given force constants (2 atoms): 1 s on 4 vCPUs (AMD EPYC).", "Together these used 68 vCPU-seconds."]}}